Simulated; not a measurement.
{"formula": "Eu2GeMoO8", "space_group": "I-4", "property": "magnetic ground state among collinear orders", "method": {"name": "r²SCAN", "program": "dft", "known_error": "On compounds whose moments are Eu's in our tests, it told rightly whether a magnet has a net moment or is an antiferromagnet in 40 of 65, gave a net moment to 25 of the 51 antiferromagnets, and gave moments to all 6 that have no magnetic order. Its competing phases and elements may have used any of our builds. Put on one zero, their energies agreed within 0.13 meV per atom in nine of ten, but about one magnetic run in fifty ended in another state."}, "notes": ["The moments are spins alone, and a site's is that within a sphere whose radius is about 0.4 of its atom's shortest bond.", "A label such as Eu1 counts that element's sites, in the structure's order.", "r²SCAN puts Eu's filled 4f levels too high, which narrows the gap of a compound of divalent Eu or closes it, and its volume can be 5% too small. It also binds trivalent Eu too weakly, by about 0.6 eV for each Eu atom beyond its usual error, in our test against measurement.", "Beside the open 4f shell of trivalent Ce, Eu or Yb, the gap in r²SCAN usually opens at the 4f levels, and was 4 to 8 times too narrow in our tests on five oxides."], "caution": "Some of these results are doubtful; see the notes after them.", "structure": {"cell": {"a": 5.168, "c": 11.205}, "sites": [["Eu", "2a", 0, 0, 0], ["Eu", "2c", 0, 0.5, 0.25], ["Ge", "2b", 0, 0, 0.5], ["Mo", "2d", 0, 0.5, 0.75], ["O", "8g", 0.1516, 0.2474, 0.8322], ["O", "8g", 0.1621, 0.761, 0.4133]], "relaxed_in": "r²SCAN", "starting_structure": "a guess, made by putting other elements into another crystal's structure, and relaxing or resizing it with learned potentials"}, "values": {"magnetic_order": "ferromagnetic", "kind_of_order_is_decided_in_this_method": true, "net_moment_μB_per_formula_unit": 12.0, "magnetisation_T": 0.93, "site_moments_μB": {"Eu1": 5.97, "Eu2": 5.98, "O2": -0.04}, "list_of_orders": [{"order": "parallel spins", "energy_meV_per_magnetic_atom": 0}, {"order": "spins opposed in 3/4 of the Eu1–Eu2 pairs at 3.81 Å, half of the Eu1–Eu1 pairs at 5.17 Å and half of the Eu2–Eu2 pairs at 5.17 Å", "energy_meV_per_magnetic_atom": 1.3}, {"order": "spins opposed in half of the Eu1–Eu2 pairs at 3.81 Å, none of the Eu1–Eu1 pairs at 5.17 Å and all of the Eu2–Eu2 pairs at 5.17 Å", "energy_meV_per_magnetic_atom": 1.3}, {"order": "spins opposed in all of the Eu1–Eu2 pairs at 3.81 Å, none of the Eu1–Eu1 pairs at 5.17 Å and none of the Eu2–Eu2 pairs at 5.17 Å", "energy_meV_per_magnetic_atom": 1.6}]}, "ground_state": {"method": "r²SCAN", "program": "dft", "energy_above_hull_meV_per_atom": 0}, "notes_on_the_results": {"notes": ["By their coarse meshes of k-points, the list's energies can be several meV off.", "Its Eu has a moment of about 6 μB, which marks it as trivalent, or nearly so. The real trivalent ion has no moment in its ground state, since its orbital moment, which is left out here, cancels its spin. r²SCAN also puts its one empty majority-spin 4f level at or just above the Fermi level, which closes any real gap or makes it far too narrow.", "This is the lowest state found from seven collinear starts. The list's distances and energies, per Eu, are from rougher runs with fewer k-points, on the structure relaxed from parallel spins. With the full k-points, and relaxed only where that promised a gain, the best other state lies 1.3 meV per Eu higher. The list leaves out further states, from +1.4 up."]}}